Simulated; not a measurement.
{"series": "A molecule breaks one of a surface atom's bonds (the etchant: F₂; the proton's relay: none; the surface: Si(100)-(2×1), with one F on each dimer atom; the site: 1; the bond: to *Si (a back bond); the atom's end groups: F; the atom's bonds to the solid: 3)", "what_changes": "the strain, in %", "about": "These values are gathered from the members' own records, and the series may have further members that aren't given here. A pair of members is compared in the methods that have both. The methods disagree on it if two put it in opposite orders, each by more than any stated margin, and it's otherwise too close to tell if one is within that margin. Signs are counted likewise. A percentage is null where the mean size is within the margin. Agreement between methods doesn't show that they're right.", "quantities": [{"quantity": "the reaction energy, in eV", "methods_and_checks": ["Plane-wave PAW DFT on slabs in VASP 6.6.1, with no zero-point terms. A learned potential proposed the structures, r²SCAN+rVV10 converged them, and any other method is a single point on those. Where 17 saddles from the same search were set against experiments, mostly for small molecules on silicon and metals, r²SCAN+rVV10's energy from the gas was off by 0.38 eV on average (70% of their mean size), and too low in 16. Against seven measured activation energies of eliminations from silanes, halodisilanes and germanes in the gas, r²SCAN+rVV10 with zero-point terms was off by 0.18 eV on average (8%), and missed our mark on the changes between like reactions (0.28 eV off, or about 100% of their mean size). On those molecules ωB97M-V (7%) and CCSD(T) (5%) met our marks. The highest step of one atom's removal didn't predict the measured activation energies of eight whole etches of Si and SiO₂, and missed our mark. Three of those, all by halogens or their atoms, had a stage for which no path to a stable product was found, and the other five were off by 0.8 eV on average (about 80%). These checks, and any counts of repeated searches, are from calculations in our DFT code, another code. The quickest 26 of 28 steps that were searched afresh in both codes had the same sort of outcome, though in one a search found only a part of the path. Their r²SCAN+rVV10 barriers and other energies differed by a mean 0.018 eV (under 2%), and by at most 0.05 eV but for two reaction energies (0.13 and 0.28 eV), whose searches probably found different products. The other 2 weren't compared. RPBE has no dispersion term, so can put a state that dispersion binds, as it does a large adsorbed molecule, far too high. The methods' agreement is therefore also counted without it."], "members": [{"member": "-2", "note": "Its own record lists a doubt. A search for the etchant's first reaction there has a record of its own.", "r²SCAN+rVV10": -7.09, "HSE06-D3(BJ)": -6.74, "rev-vdW-DF2": -6.68, "RPBE": -6.0}, {"member": "2", "note": "Its own record lists a doubt. A search for the etchant's first reaction there has a record of its own.", "r²SCAN+rVV10": -7.36, "HSE06-D3(BJ)": -7.04, "rev-vdW-DF2": -6.9, "RPBE": -6.25}], "agreement": {"margin": 0.03, "all methods but RPBE": {"on_each_member's_sign": {"agree": 2, "disagree": 0}, "on_each_pair's_order": {"agree": 1, "disagree": 0}}, "all methods": {"on_each_member's_sign": {"agree": 2, "disagree": 0}, "on_each_pair's_order": {"agree": 1, "disagree": 0}}, "HSE06-D3(BJ) against r²SCAN+rVV10": {"on_each_member's_sign": {"agree": 2, "disagree": 0}, "on_each_pair's_order": {"agree": 1, "disagree": 0}, "mean_difference": 0.335, "mean_absolute_difference_as_percent_of_the_mean_size": 4.6, "mean_absolute_difference_in_changes_between_members_as_percent_of_their_mean_size": 11.1}, "rev-vdW-DF2 against r²SCAN+rVV10": {"on_each_member's_sign": {"agree": 2, "disagree": 0}, "on_each_pair's_order": {"agree": 1, "disagree": 0}, "mean_difference": 0.435, "mean_absolute_difference_as_percent_of_the_mean_size": 6.0, "mean_absolute_difference_in_changes_between_members_as_percent_of_their_mean_size": 18.5}, "RPBE against r²SCAN+rVV10": {"on_each_member's_sign": {"agree": 2, "disagree": 0}, "on_each_pair's_order": {"agree": 1, "disagree": 0}, "mean_difference": 1.1, "mean_absolute_difference_as_percent_of_the_mean_size": 15.2, "mean_absolute_difference_in_changes_between_members_as_percent_of_their_mean_size": 7.4}}}]}